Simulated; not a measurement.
{"formula": "La3Cu2In", "space_group": "P4/mmm", "property": "Bader charges", "method": {"name": "r²SCAN, with Bader's analysis of the density", "program": "our DFT code", "known_error": "In our tests on over 100 crystals, our DFT code's and VASP's mean charges of an element differed by 0.01 e in the median, and by about 0.3 e at most, in perchlorates, where our DFT code's match a calculation with all the electrons."}, "notes": ["A Bader charge is not an oxidation state: in a salt it's usually smaller, and in an alloy it also counts how the atoms share the space.", "Our own script averages the atoms' charges, and gives any maximum of the density on a bond between two like atoms of a non-metal or metalloid to those atoms.", "Electrons between the atoms, as in an electride, count as an atom's unless the density has a maximum there."], "caution": "The crystal's structure or ground state is in some doubt; see the notes after the results.", "structure": {"cell": {"a": 3.681, "c": 11.684}, "sites": [["La", "1a", 0, 0, 0], ["La", "2g", 0, 0, 0.3086], ["Cu", "2h", 0.5, 0.5, 0.151], ["In", "1d", 0.5, 0.5, 0.5]], "relaxed_in": "r²SCAN", "starting_structure": "a calculated one from the Alexandria database"}, "values": {"mean_charges_e": {"La": 1.18, "Cu": -1.21, "In": -1.11}, "mean_basin_volumes_Å3": {"La": 24.9, "Cu": 24.8, "In": 34.3}}, "ground_state": {"method": "r²SCAN", "program": "our DFT code", "energy_above_hull_meV_per_atom": 68, "magnetic_order": "ferromagnetic", "kind_of_order_is_decided_in_this_method": false}, "notes_on_the_results": {"notes": ["The remaining notes are on the crystal's structure and ground state.", "The magnetic order is undecided, since a rougher run with opposed spins, which are slight within the atomic spheres, ended near or below parallel spins and wasn't followed up. DFT often gives a metal weak moments that the real one lacks, so this one's may not be real."]}, "run_times": {"this_property": ["Our DFT code, r²SCAN single point with Bader charges (6 atoms, 588 k-points, spin-polarised): 85 s on 4 vCPUs (AMD EPYC)."]}}